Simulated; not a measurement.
{"formula": "Sc4C3", "space_group": "I-43d", "property": "point defect", "of": {"defect": "interstitial Sc"}, "method": {"name": "r²SCAN supercell at one k-point, searched from several starting structures in PBEsol, corrected for its size, and set against HSE06's band edges", "program": "VASP 6.6.1, with our DFT code for the band edges and the permittivity, and pydefect 0.10.1 for the correction", "known_error": "This sort of defect wasn't checked systematically, but donors' levels deeper than 0.1 eV were 0.4 eV from measured ones on average, and anion vacancies' 0.6 eV; formation energies were 0.5 eV off for Schottky and Frenkel pairs, nearly all in halides, and a like calculation of neutral oxygen vacancies was 0.8 eV off."}, "notes": ["The remaining notes are on the crystal's structure and ground state.", "In an intermetallic compound, boride, carbide or silicide of a transition metal, the gap in r²SCAN can be too wide as well as too narrow."], "caution": "Some of these results are doubtful; see the notes after them.", "structure": {"cell": {"a": 7.203}, "sites": [["Sc", "16c", 0.0491, 0.0491, 0.0491], ["C", "12a", 0.375, 0, 0.25]], "relaxed_in": "r²SCAN", "starting_structure": "a calculated one from the Materials Project"}, "values": {"host_band_gap_eV": 1.01, "stable_charges": [3, 2, 1, 0], "further_charges_may_be_stable": true, "transition_levels": [{"charges": "+3/+2", "above_valence_band_eV": 0.19, "below_conduction_band_eV": 0.82}, {"charges": "+2/+1", "above_valence_band_eV": 0.41, "below_conduction_band_eV": 0.6}, {"charges": "+1/0", "above_valence_band_eV": 0.9, "below_conduction_band_eV": 0.11, "kind": "probably a shallow donor"}], "formation_energy_with_fermi_level_at_valence_band_top_eV": {"+3": 5.31, "+2": 5.5, "+1": 5.91, "0": 6.81}, "formation_energy_with_fermi_level_in_mid_gap_eV": 6.42, "growth_for_these_energies": {"favours_the_defect": "most", "chemical_potentials_from_elements_at_0_K_eV": {"Sc": -0.36}, "in_equilibrium_with": ["solid Sc₂C (structure by analogy)"]}, "opposite_growth": {"chemical_potentials_from_elements_at_0_K_eV": {"Sc": -0.9}, "in_equilibrium_with": ["solid Sc₁₅C₁₉ from the Materials Project"], "adds_to_formation_energy_eV": 0.54}, "unpaired_electrons": {"+3": 0, "+2": 1, "+1": 0, "0": 1}, "capture_of_a_carrier": {"charge_before": 2, "captures": "electron", "zero_phonon_line_eV": 0.6, "relaxation_energy_eV": 0.14, "mean_phonon_energy_meV": 52, "huang_rhys_factor": 2.8, "classical_barrier_to_nonradiative_capture_eV": 0.36, "emission_peak_if_radiative_eV": 0.46, "emission_width_at_300_K_eV": 0.23}}, "ground_state": {"method": "r²SCAN", "program": "our DFT code", "energy_above_hull_meV_per_atom": 0, "magnetic_order": "none"}, "notes_on_the_results": {"notes": ["Charges from +3 to −3 were calculated, in a supercell of 56 atoms whose images lie 10.2 Å apart. There, at one mean-value k-point, away from Γ, VASP relaxed 16 defect structures with PBEsol, and then, with r²SCAN, the best at each charge that the defect held. A relaxation stops, often at its first step in the second functional, once it is predicted to gain under 4 meV more in the first or 8 meV in the second, and that gain is counted. One that runs out of steps may have up to 50 meV left. The size correction (after Kumagai and Oba) uses a static permittivity of 52.", "Aligned by the mean electrostatic potential, HSE06's valence-band top lies 0.16 eV below r²SCAN's, and its conduction-band bottom 0.27 eV above r²SCAN's, whose gap is 0.58 eV with the supercell's settings. Unless it is said below, a deep level stays put while those edges move, so its depth changes by that edge's shift.", "At a charge of 0 the electron has a wide orbital made of the band's own states, so that electron's energy is counted from the conduction-band bottom, and moves with it from r²SCAN to HSE06.", "At a charge of +3, it has 4 C at 2.21 Å and 4 Sc at 2.39 to 2.43 Å. At a charge of +2, with one unpaired electron and 71% of the atoms' spin on two Sc, it has 3 C at 2.15 Å and 2 Sc at 2.45 to 2.53 Å, and 2 Sc atoms have moved 0.9 to 1.0 Å away from it. At a charge of +1, it has 3 C at 2.16 Å and 2 Sc at 2.45 to 2.48 Å, and 2 Sc atoms have moved 0.9 Å away from it. At a charge of 0, with one unpaired electron and 35% of the atoms' spin on five Sc, it has 3 C at 2.17 Å and 2 Sc at 2.43 to 2.46 Å, and 2 Sc atoms have moved 0.9 Å away from it.", "From its element at 0 K, whatever else that would form, it costs 0.36 eV less.", "At a charge of +2 the defect can capture an electron from the conduction-band bottom, which frees 0.60 eV. The atoms then move, by 0.8 amu^½ Å in mass-weighted distance, and give 0.14 eV to phonons, so the emission peaks at 0.46 eV. Of that relaxation, 0.06 eV is the correction for the cell's size, mostly for the ions' polarisation beyond it. The motion and its forces are only those within the cell. By the forces that set off that motion, the phonons' mean energy is 52 meV, and so the Huang–Rhys factor is 2.8. That makes the band 0.20 eV wide at half its height in the cold, and 0.23 eV at 300 K. The two states' parabolas cross 0.36 eV up, which is the classical barrier to capture without light. Any error in HSE06's gap passes into these energies. Stiff modes rule the phonons' mean energy, so the Huang–Rhys factor is a lower bound. In our tests in GaN, this method's emission peaks were 0.15 to 0.9 eV too low.", "Where Sc has a partly filled d or f shell, its levels are less sure, since r²SCAN misplaces such a shell. That near the valence-band top, and at so high a charge, (+3/+2) may not lie in the gap at all, given the error of the correction for the cell's size.", "These further numbers aren't settled. A state at a charge of −2 isn't counted, since a carrier is too loosely held for this method to be trusted on its energy. If it is counted, then by r²SCAN's own states, at +3, +2, +1, 0, −1, −2 and −3, (0/−2) lies 0.11 eV below the conduction-band bottom. A carrier in a wide orbital is counted from its band edge there, and moves with it from r²SCAN to HSE06. The energy of so spread an electron depends on the cell. At its one k-point, the perfect crystal's lowest empty level lies 0.28 eV above the conduction-band bottom.", "The level (+1/0) is probably shallow, since nearly all of its depth is the correction for the cell's size. The charge +2 is stable by only 0.11 eV, which is within this method's error, so it may not be stable at all. Each charge's spin was chosen in PBEsol, at a k-point that splits degenerate levels, so a higher one may be the true one. Only the nearest neighbours are listed, so longer bonds may be left out."]}, "run_times": {"this_property": ["Our DFT code, r²SCAN single point (14 atoms, 4×4×4 k-mesh): 8 s on 4 vCPUs (AMD EPYC).", "Our DFT code, HSE06 single point with band energies (14 atoms, 5×5×5 k-mesh, bands at 2 k-points): 63 s on 16 vCPUs (AMD EPYC).", "Our DFT code, r²SCAN single point with band energies (14 atoms, 5×5×5 k-mesh, bands at 4 k-points): 8 s on 4 vCPUs (AMD EPYC).", "Our DFT code, r²SCAN DFPT Γ-point phonons, permittivity and Born charges with their ground state (14 atoms, 6×6×6 k-mesh, 10×10×10 k-mesh for the density and further k-points of its own for the field's response): 57 s on 16 vCPUs (AMD EPYC).", "pydefect, finite-size charge corrections, 22 runs: 2 to 3 s each on 4 vCPUs, summing to 48 s.", "Its runs, timed or not, include those on the perfect crystal, and any on an element, but not those behind its hull of competing phases."]}}